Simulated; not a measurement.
{"formula": "Sc4Co2NiIr", "space_group": "R-3m", "property": "Bader charges", "method": {"name": "r²SCAN, with Bader's analysis of the density", "program": "our DFT code", "known_error": "In our tests on over 100 crystals, our DFT code's and VASP's mean charges of an element differed by 0.01 e in the median, and by about 0.3 e at most, in perchlorates, where our DFT code's match a calculation with all the electrons."}, "notes": ["A Bader charge is not an oxidation state: in a salt it's usually smaller, and in an alloy it also counts how the atoms share the space.", "Our own script averages the atoms' charges, and gives any maximum of the density on a bond between two like atoms of a non-metal or metalloid to those atoms.", "Electrons between the atoms, as in an electride, count as an atom's unless the density has a maximum there.", "The values leave out spin–orbit coupling.", "The remaining notes are on the crystal's structure and ground state.", "r²SCAN puts the magnetic metals Cr, Fe and Co too low in energy beside many of their compounds, so one that has been made can seem unstable, most of all where that element is among its competing phases.", "r²SCAN can give a metal moments that are too large, or that the real one lacks, and can choose the wrong order."], "caution": "The crystal's structure or ground state is in some doubt; see the notes after the results.", "values": {"mean_charges_e": {"Sc": 1.51, "Co": -1.09, "Ni": -1.53, "Ir": -2.31}, "mean_basin_volumes_Å3": {"Sc": 10.4, "Co": 19.0, "Ni": 21.1, "Ir": 27.0}}, "structure": {"cell": {"a": 4.488, "c": 21.999}, "sites": [["Sc", "6c", 0, 0, 0.1248], ["Sc", "6c", 0, 0, 0.3749], ["Co", "6c", 0, 0, 0.2503], ["Ni", "3a", 0, 0, 0], ["Ir", "3b", 0, 0, 0.5]], "relaxed_in": "r²SCAN", "starting_structure": "a calculated one from the Alexandria database"}, "ground_state": {"method": "r²SCAN", "program": "our DFT code", "energy_above_hull_meV_per_atom": 9, "magnetic_order": "ferromagnetic", "kind_of_order_is_decided_in_this_method": false}, "notes_on_the_results": {"notes": ["The remaining notes are on the crystal's structure and ground state.", "The magnetic order is undecided, since the lowest states are too close to rank with confidence."]}, "run_times": {"this_property": ["Our DFT code, r²SCAN single point with Bader charges (8 atoms, 864 k-points, spin-polarised): 30 s on 16 vCPUs (AMD EPYC)."]}}